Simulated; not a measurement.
{"formula": "YbAs", "space_group": "Fm-3m", "property": "orbital make-up of the electronic states", "method": {"name": "r²SCAN, with Löwdin's projections of the states", "program": "our DFT code", "known_error": "In our tests on 61 crystals, our DFT code and VASP agreed within 0.05 eV on a centre and 1 point on a share nine times in ten, but another choice of orbitals often changes a share by 10 to 60% of itself, and typically moves a centre by 0.1 eV, or by 0.3 for an early metal's d and 0.7 for a metal's p."}, "notes": ["Our DFT code projects the states on free atoms' orbitals, made orthogonal by Löwdin's method, and our own script averages over energy, so counts and shares are approximate.", "A shell's centre is the mean energy of the middle 80% of its filled states, over all its element's atoms, and its marks are the means around their 10% and 90% points. Its count includes its share of the bonds, so a formally empty shell has one too.", "Energies are from the Fermi level, and states are counted down to −12 eV, or −17 for Yb 5d, As 4s and As 4p. A shell may have gaps between its marks, so its centre is a mean and needn't be a level. Weight in a distant band can pull a mark far out, and the centre too.", "Densities of states are of both spins, and are converged to about 5%, except beside narrow peaks and in dips. Those at the Fermi level are averaged over about 0.1 eV, so beside a steep edge they take in its tail.", "The rest of the states lies in shells that aren't named, such as most elements' outer s, or in no orbital, as between the atoms. Most metals' empty p shells aren't projected on, so their neighbours' counts and shares take in part of that weight.", "The d shell of Yb is wide enough to take in part of the neighbours' states, so its weight in the filled states and at the Fermi level can be too high.", "These states are calculated without spin–orbit coupling, which would split Yb 4f.", "The remaining notes are on the crystal's structure and ground state.", "r²SCAN binds trivalent Yb too weakly, by about 0.6 eV for each Yb atom beyond its usual error, and divalent YbCl₂ by 0.4, in our tests against measurement. It also puts Yb's filled 4f levels too high, which narrows the gap of a compound of divalent Yb or closes it."], "caution": "The crystal's structure or ground state is in some doubt; see the notes after the results.", "structure": {"cell": {"a": 5.777}, "sites": [["Yb", "4a", 0, 0, 0], ["As", "4b", 0.5, 0.5, 0.5]], "relaxed_in": "r²SCAN", "starting_structure": "a measured one from the Crystallography Open Database"}, "values": {"filled_shells": {"Yb 5d": {"electrons_per_atom": 1.9, "centre_eV": null, "lower_mark_eV": null, "upper_mark_eV": -0.6}, "Yb 4f": {"electrons_per_atom": 13.4, "centre_eV": -0.86, "lower_mark_eV": -1.5, "upper_mark_eV": -0.3}, "As 4s": {"electrons_per_atom": 1.4, "centre_eV": -9.76, "lower_mark_eV": -10.3, "upper_mark_eV": -8.7}, "As 4p": {"electrons_per_atom": 3.7, "centre_eV": -1.59, "lower_mark_eV": -3.0, "upper_mark_eV": -0.5}}, "states_at_the_fermi_level_per_eV_per_atom": 2.26, "mean_states_per_eV_per_atom_in_ranges_from_the_fermi_level": {"−1.5 to 0 eV": 5.08, "−0.3 to 0 eV": 1.9, "0 to 0.3 eV": 1.21, "0 to 1.5 eV": 0.35}, "shares_at_the_fermi_level_percent": {"Yb 4f": 79, "As 4p": 15, "Yb 5d": 6, "the rest": 1}, "states_at_the_fermi_level_per_eV_per_atom_of_its_element": {"Yb 5d": 0.27, "Yb 4f": 3.56, "As 4s": 0.011, "As 4p": 0.66}}, "ground_state": {"method": "r²SCAN", "program": "our DFT code", "energy_above_hull_meV_per_atom": 0, "magnetic_order": "antiferromagnetic"}, "notes_on_the_results": {"notes": ["Part of Yb 5d lies far down, among the s bands, which pull its lower mark down to −9.8 eV, and can pull its centre too, which comes out at −3.18 eV, so neither is given as a value.", "Within 1.5 eV of the Fermi level the density of states, per eV and atom and averaged over about 0.1 eV, is highest (8.80) at −1.10 eV. It stays above half of that from −1.33 to −0.73 eV. Within 1.5 eV of the Fermi level it is lowest (0.042) at +1.25 eV.", "The remaining notes are on the crystal's structure and ground state.", "DFT often gives a metal weak moments that the real one lacks, so this one's may not be real.", "Spin–orbit coupling takes the ground state's density of states at the Fermi level from 2.26 to 3.21 per eV per atom. So large a change may come from a sharp peak, and is then unreliable.", "Spin–orbit coupling takes the ground state's largest spin moment from 0.47 to 0.29 μB."]}, "run_times": {"this_property": ["Our DFT code, r²SCAN single point with density of states (4 atoms, 486 k-points, 3,072-point k-mesh for the density of states, spin-polarised): 2.2 min on 4 vCPUs (AMD EPYC)."]}}